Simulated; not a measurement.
{"formula": "Ca3Mg2Zn9", "space_group": "Immm", "property": "Bader charges", "method": {"name": "r²SCAN, with Bader's analysis of the density", "program": "our DFT code", "known_error": "In our tests on over 100 crystals, our DFT code's and VASP's mean charges of an element differed by 0.01 e in the median, and by about 0.3 e at most, in perchlorates, where our DFT code's match a calculation with all the electrons."}, "notes": ["Sites are numbered by element in the order of the structure's list, and are given only where an element's atoms differ by 0.05 e or more.", "A Bader charge is not an oxidation state: in a salt it's usually smaller, and in an alloy it also counts how the atoms share the space.", "Our own script averages the atoms' charges, and gives any maximum of the density on a bond between two like atoms of a non-metal or metalloid to those atoms.", "Electrons between the atoms, as in an electride, count as an atom's unless the density has a maximum there."], "structure": {"cell": {"a": 4.493, "b": 8.779, "c": 13.632}, "sites": [["Ca", "2a", 0, 0, 0], ["Ca", "4i", 0, 0, 0.2887], ["Mg", "4h", 0, 0.1869, 0.5], ["Zn", "2d", 0.5, 0, 0.5], ["Zn", "8l", 0, 0.2874, 0.1372], ["Zn", "8l", 0, 0.3544, 0.3315]], "relaxed_in": "r²SCAN", "starting_structure": "a calculated one from the Alexandria database"}, "values": {"mean_charges_e": {"Ca": 1.35, "Mg": 1.45, "Zn": -0.77}, "charges_of_unlike_sites_e": {"Ca1": 1.38, "Ca2": 1.33, "Zn1": -1.25, "Zn2": -0.67, "Zn3": -0.75}, "mean_basin_volumes_Å3": {"Ca": 14.4, "Mg": 7.4, "Zn": 23.4}}, "ground_state": {"method": "r²SCAN", "program": "our DFT code", "energy_above_hull_meV_per_atom": 6, "magnetic_order": "none"}, "run_times": {"this_property": ["Our DFT code, r²SCAN single point with Bader charges (14 atoms, 324 k-points): 16 s on 16 vCPUs (AMD EPYC)."]}}